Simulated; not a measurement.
{"formula": "WMoS4", "space_group": "P-3m1", "property": "point defect", "of": {"defect": "Nb on Mo's site"}, "method": {"name": "r²SCAN+rVV10 supercell at one k-point, searched from several starting structures in PBEsol, corrected for its size, and set against HSE06's band edges", "program": "VASP 6.6.1, with our DFT code for the band edges and the permittivity, and pydefect 0.10.1 for the correction", "known_error": "Twenty-four acceptors' levels were 0.26 eV from measured ones on average, and mostly too deep; formation energies were 0.5 eV off for Schottky and Frenkel pairs, nearly all in halides, and a like calculation of neutral oxygen vacancies was 0.8 eV off."}, "notes": ["Charges from +1 to −1 were calculated, in a supercell of 108 atoms whose images lie 9.5 Å apart. There, at one mean-value k-point, away from Γ, VASP relaxed eight defect structures with PBEsol, and then, with r²SCAN+rVV10, the best at each charge that the defect held. A relaxation stops, often at its first step in the second functional, once it is predicted to gain under 4 meV more in the first or 8 meV in the second, and that gain is counted. One that runs out of steps may have up to 50 meV left. The size correction (after Kumagai and Oba) uses a static permittivity of 5.6 to 14.0 by axis.", "Where Nb has a partly filled d or f shell, its levels are less sure, since r²SCAN misplaces such a shell.", "Only the nearest neighbours are listed, so longer bonds may be left out."], "caution": "Some of these results are doubtful; see the notes after them.", "structure": {"cell": {"a": 3.172, "c": 24.925}, "sites": [["W", "2d", "1/3", "2/3", 0.1253], ["Mo", "2d", "1/3", "2/3", 0.6247], ["S", "2d", "1/3", "2/3", 0.3128], ["S", "2d", "1/3", "2/3", 0.4377], ["S", "2d", "1/3", "2/3", 0.8121], ["S", "2d", "1/3", "2/3", 0.9374]], "relaxed_in": "r²SCAN+rVV10", "starting_structure": "a calculated one from the Alexandria database"}, "values": {"host_band_gap_eV": 1.35, "stable_charges": [0, -1], "transition_levels": [{"charges": "0/-1", "above_valence_band_eV": 0.1, "below_conduction_band_eV": 1.25, "kind": "shallow acceptor"}], "formation_energy_with_fermi_level_at_valence_band_top_eV": {"0": 0.27, "-1": 0.36}, "formation_energy_with_fermi_level_in_mid_gap_eV": -0.31, "growth_for_these_energies": {"favours_the_defect": "most", "chemical_potentials_from_elements_at_0_K_eV": {"Nb": -2.98, "Mo": -2.28}, "in_equilibrium_with": ["solid WS₂ from the Materials Project", "solid NbS₂ from the Materials Project"]}}, "ground_state": {"method": "r²SCAN+rVV10", "program": "our DFT code", "energy_above_hull_meV_per_atom": 0, "magnetic_order": "none"}, "notes_on_the_results": {"notes": ["Aligned by the mean electrostatic potential, HSE06's valence-band top lies 0.25 eV below r²SCAN+rVV10's, and its conduction-band bottom 0.09 eV above r²SCAN+rVV10's, whose gap is 1.01 eV with the supercell's settings. These values leave out spin–orbit coupling, which narrows the ground state's gap by 0.02 eV. Unless it is said below, a deep level stays put while those edges move, so its depth changes by that edge's shift.", "The level (0/−1) is shallow: no deeper state of its hole was found by a search that began in PBEsol, and a hydrogen-like model with a calculated band mass of 0.76 free-electron masses binds it by roughly 0.097 eV.", "At a charge of −1, it has 6 S at 2.45 Å, where Mo had 6 S at 2.40 Å.", "With the Fermi level at the valence-band top, the formation energy is 0.48 eV at a charge of +1. By these runs that charge is never stable, and in a larger cell the defect may not keep it.", "With the Fermi level less than 0.98 eV below the conduction-band bottom its energy is below zero, so it would form until it had pushed the Fermi level back.", "The remaining notes are on the crystal's structure and ground state.", "The crystal's relaxation moved far from the starting structure.", "At its size, the gap in r²SCAN+rVV10 is typically 20 to 40% too narrow, by our tests, and can be under half the real one."]}, "run_times": {"this_property": ["Our DFT code, r²SCAN single point, 2 runs (12 atoms): 4 s (49 k-points) and 21 s (225 k-points) on 4 vCPUs.", "Our DFT code, r²SCAN single point with band energies (12 atoms, 144 k-points, bands at 122 k-points): 8 s on 16 vCPUs (AMD EPYC).", "Our DFT code, r²SCAN single point with band energies, 3 runs (12 atoms, 144 k-points): from 6 s (bands at 21 k-points) to 20 s (bands at 17 k-points) on 4 vCPUs, summing to 34 s.", "Our DFT code, HSE06 single point with band energies (12 atoms, 144 k-points, bands at 1 k-point): 1.9 min on 16 vCPUs (AMD EPYC).", "Our DFT code, HSE06 single point (12 atoms, 144 k-points): 61 s on 16 vCPUs (AMD EPYC).", "Our DFT code, r²SCAN DFPT Γ-point phonons, permittivity and Born charges with their ground state (12 atoms, 144 k-points, further k-points of its own for the field's response): 44 s on 16 vCPUs (AMD EPYC).", "pydefect, finite-size charge corrections, 8 runs: 2 to 4 s each on 4 vCPUs, summing to 25 s.", "Its runs, timed or not, include those on the perfect crystal, and any on an element, but not those behind its hull of competing phases."]}}